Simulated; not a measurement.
{"formula": "Ti3WC4", "space_group": "R-3m", "property": "plasma frequency and Fermi velocity", "method": {"name": "r²SCAN", "program": "The DFT code and BoltzTraP2 26.3.1", "known_error": "In our tests on 28 metals, its plasma frequencies missed the measured ones by 13% in the median and were mostly too high, most of all in the magnets Fe and FeSn, at 1.7 and 2.6 times the measured."}, "notes": ["BoltzTraP2 interpolated the bands from 264 irreducible k-points. The sums over the Fermi surface are at 300 K, without spin–orbit coupling. The plasma frequency is Drude's, unscreened. All electrons are taken to have one mean free path λ, which isn't calculated. Correlations that make electrons heavier are left out."], "caution": "The crystal's structure or ground state is in some doubt; see the notes after the results.", "values": {"plasma_frequency_eV": 4.37, "rms_fermi_velocity_1e5_m_per_s": 5.76, "resistivity_times_mean_free_path_1e-16_ohm_m2": 15.5, "lowest_plasma_frequency_eV": 4.36, "highest_plasma_frequency_eV": 4.39, "resistivity_times_mean_free_path_along_best_axis_1e-16_ohm_m2": 15.2, "resistivity_times_mean_free_path_along_worst_axis_1e-16_ohm_m2": 16.2}, "structure": {"cell": {"a": 3.059, "c": 30.114}, "sites": [["Ti", "3a", 0, 0, 0], ["Ti", "6c", 0, 0, 0.2506], ["W", "3b", 0, 0, 0.5], ["C", "6c", 0, 0, 0.125], ["C", "6c", 0, 0, 0.375]], "relaxed_in": "r²SCAN", "starting_structure": "a calculated one from the Materials Project"}, "ground_state": {"method": "r²SCAN", "program": "dft", "energy_above_hull_meV_per_atom": 57, "magnetic_order": "none"}, "notes_on_the_results": {"notes": ["The plasma frequency is 4.36 eV in the ab plane and 4.39 along c, with a root mean square of 4.37. On their own k-mesh, these sums have 0.22 states per eV and atom at the Fermi level.", "The resistivity times λ is 15.2 × 10⁻¹⁶ Ω m² in the ab plane and 16.2 along c, with a harmonic mean of 15.5.", "The remaining notes are on the crystal's structure and ground state.", "Another structure of this formula, one from Alexandria in space group I4/mmm, lies 42 meV per atom below the crystal."]}, "run_times": {"this_property": ["r²SCAN single point with band energies, 3 runs (8 atoms, 675 k-points): from 10 s (bands at 111 k-points) to 15 s (bands at 264 k-points) on 4 vCPUs, summing to 36 s.", "BoltzTraP2, band interpolation and Boltzmann transport, 2 runs (8 atoms, 4 bands): 4 s (111 irreducible k-points) and 4 s (264 irreducible k-points) on 4 vCPUs (AMD EPYC).", "Together these used 2.9 vCPU-minutes."]}}